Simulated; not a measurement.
{"property": "core-level binding energies and their shifts (XPS)", "surface": "α-cristobalite SiO₂(101) with 4.9 single silanols per nm²", "species": "What this step leaves on the surface.", "step": "Oxidant's insertion, on α-cristobalite SiO₂(101) with 4.9 single silanols per nm²: first AlEt₃ monomer binds at O–H and loses Et as C₂H₆; and in this step O₃ enters the grafted atom's bond to Et", "equation": "O–AlEt₂* + O₃ → O–AlEt(OOOEt)*", "notation": "A star marks what is bound to the surface. The atoms before a grafted atom count the surface's hydrogens that its ligands have taken, and it may be bonded to more. Et is ethyl.", "molecules": ["AlEt₃, triethylaluminium", "O₃, ozone"], "structure_from": "r²SCAN+rVV10 in our DFT code relaxed it, after a search with a learned potential. In that functional the step's energy is -4.12 eV, where a negative one is downhill. That doesn't show that the step occurs, and the product may have lower forms.", "series": ["Core levels after a step on several surfaces: first AlEt₃ monomer binds at X–H and loses Et as C₂H₆; and in this step O₃ enters the grafted atom's bond to Et, changing the surface", "Core levels after a step on α-cristobalite SiO₂(101) with 4.9 single silanols per nm²: first MEt₃ binds at O–H and loses Et as C₂H₆; and in this step O₃ enters the grafted atom's bond to Et, changing the central atom M", "Core levels after a step on α-cristobalite SiO₂(101) with 4.9 single silanols per nm²: first AlL₃ binds at O–H and loses L as HL; and in this step O₃ enters the grafted atom's bond to L, changing the ligand L"], "slab": "The slab was cut from the bulk crystal, with two sheets of tetrahedra. Its lowest layers are held at the bulk's places, and their cut bonds are capped with H. Its top was annealed with the learned potential PET-MAD-S 1.6, and r²SCAN+rVV10 then chose among several forms. Here its cell has 67 O, 32 Si, 25 H, Al and 4 C in all, on 1.63 nm², which makes 0.61 of the added species per nm².", "definition": "A binding energy is the energy that takes one electron out of that atom's core shell, with the other electrons relaxed and the nuclei held, as in the main line of an X-ray photoelectron spectrum (XPS). It counts from the clean face's vacuum level, with the substrate's own lines held where they are on the clean face, as spectra are aligned in practice. A measured spectrum counts from the sample's Fermi level, and so lies several eV lower, so it's the distances between the lines here, the substrate's included, that compare with one. A shift is this line less the other, so that a positive one is a higher binding energy. Its initial-state part is the change in the depth of the shell's Kohn–Sham level without a hole, and its final-state part is the rest, which is negative where the hole is better screened. Satellites, multiplets and vibrations are left out.", "method": "Plane-wave PAW DFT in VASP 6.6.1, in r²SCAN, HSE06 and PBEsol, all on that one structure, with a cutoff of 450 eV, real-space projectors, Gaussian smearing of 0.05 eV, the Γ point, and the Coulomb kernel cut off across the vacuum. The PAW files are O, Si_GW, H, Al_GW and C. Each energy is the difference of two self-consistent total energies, with and without the hole (ΔSCF). The hole is spherical and has no spin, and the rest of the core is frozen. The runs have no spin. The electron leaves the slab. Our own classical correction turns the thin slab, with a hole in every cell, into a thick solid with one hole. It treats the hole as a charge in a layered dielectric (after Komsa and Pasquarello, Phys. Rev. Lett. 110, 095505, 2013), whose permittivity is the slab's own answer to a field in r²SCAN. With a hole the bands' fillings are held, with few or no empty bands, so VASP's warnings of too few bands and of their order are expected. The energy is minimised until a step gains under 3 meV, or for at most 16 steps (twice, if those still gain over 30), in PBEsol from the ground state's orbitals, and then in each other functional from the last one's. That aims at the state which grows out of the ground state, though where the hole pulls an empty level down, electrons can drift into it. Charges are Bader's, from critic2, and count the hole's own. They're only a rough guide to a shift, since a hole makes its atom's basin swell, and the border between two atoms of one element moves easily. So a species' gain of Bader electrons overstates what the hole draws from the slab, most of all where its atom is bonded to the surface. A bond here is a distance within about 0.4 Å of the sum of two covalent radii. For H that is 0.3 Å, so a line's fragment may be named without an H that bridges to the surface.", "scale": "The calculation gives only differences, so each functional is made to match one measured line of each element, which no shift depends on: Al 2p3/2 at 72.7 eV from the Fermi level in aluminium (as given by Preobrajenski et al., 2021), with HSE06 made to match r²SCAN on AlCl3 gas instead; O 1s at 539.9 eV in H2O gas (as given by Ozaki et al., 2016); C 1s at 290.84 eV in CH4 gas (as given by Wang and Chong, 2025); Si 2p3/2 at 107.1 eV in SiH4 gas (our estimate from the 107.3 eV that Ozaki et al., 2016 give for Si 2p, which we take for the doublet's centre). ", "known_errors": "Our lab check was on OH, water and small molecules on oxides, half of them on TiO₂. r²SCAN missed 14 measured shifts between two lines of one element in one sample by 0.30 eV on average, or 11% of their mean size (HSE06 by 0.31 eV and PBEsol by 0.29 eV), and by 1.1 at most, and had the right sign in 14 of the 14 of 0.2 eV or more. It missed 4 distances between lines of unlike elements by 0.34 eV on average, or 0.16% (HSE06 by 0.26 eV and PBEsol by 0.53 eV), and by 0.5 at most. That met our own marks. It had no case like this one, with such a species on this sort of substrate, so these values' errors may be larger. The scale of Al is set in a metallic crystal, and carries over to other materials less well. On such scales r²SCAN's binding energies of gases were off from measurements by -0.1 to +0.1 eV for Sn, -1.2 to -0.3 eV for Ti, -1.1 to -0.3 eV for Cr, +0.3 to +0.4 eV for Fe and +0.2 to +0.9 eV for Co (at most 0.3%), and no other element was tested. A distance between such a line and another element's has that error too, and shifts between like compounds should be surer. On the molecules by which we chose the PAW files, r²SCAN's shifts differed on average from those of all-electron PySCF, whose whole core relaxes, by 0.15 eV for Al (6%; 6 molecules; 0.09 eV in the final-state part alone), 0.03 eV for O (2%; 8 molecules; 0.05 eV in the final-state part alone), 0.05 eV for C (1%; 10 molecules; 0.03 eV in the final-state part alone) and 0.18 eV for Si (7%; 6 molecules; 0.11 eV in the final-state part alone). In tests on a few insulators and semiconductors, a line moved by 0.03 eV on average and 0.16 at most with the holes twice as far apart, at the same coverage (21 holes, in PBEsol); by 0.03 eV on average and 0.10 at most with a thicker slab (9 holes, in PBEsol); by 0.01 eV on average and 0.08 at most with a finer k-mesh (15 holes, in PBEsol); by 0.03 eV on average and 0.13 at most with a cutoff of 600 eV and exact projectors (9 holes, in r²SCAN). Between our thin slabs of one compound, the distance of the substrate's own lines from each other varies by up to about 0.4 eV (0.7 in SrTiO₃). No shift of a surface species from a free molecule was checked against measurements, and such a one also has the error of the face's vacuum level. The lines are for this coverage, and include the field of the species in the other cells. In three PBEsol tests outside metals, a quarter of the coverage moved a line by 0.14 to 0.37 eV, or 14 to 27% of the species' change to the vacuum level. A line also depends on its structure: bonds 0.02 Å shorter moved one molecule's Hf 4f by 0.22 eV.", "substrate": {"about": "Its own lines are of a hole on one atom near the clean slab's middle, which is only 4 Å under its outermost atoms, moved by their initial-state shifts to the mean of that element's atoms there.", "binding_energy_eV": {"Si 2p3/2": {"r²SCAN": 108.64, "HSE06": 108.69, "PBEsol": 108.4}, "O 1s": {"r²SCAN": 537.97, "HSE06": 537.95, "PBEsol": 537.94}}, "electronic_permittivity_in_the_slab's_middle_in_r²SCAN": 2.2, "change_of_the_vacuum_level_from_the_clean_face's_in_r²SCAN_eV": 0.17}, "lines": [{"line": "Al 2p3/2", "atom": "Al1", "which_is": "Al in C4H10AlO3, bonded to O and C, and to 2 O of the surface", "atoms_like_it_with_itself": 1, "bond_lengths_ang": {"O": [1.78], "C": [1.94], "surface O": [1.73, 1.96]}, "height_over_the_clean_face's_outermost_heavy_atom_ang": 0.9, "binding_energy_eV": {"r²SCAN": 79.43, "HSE06": 79.44, "PBEsol": 79.27}, "shifts": [{"from": "free AlEt3's Al bonded to 3 C", "eV": {"r²SCAN": 0.53, "HSE06": 0.56, "PBEsol": 0.4}, "initial-state_part_in_r²SCAN_eV": 0.97, "final-state_part_in_r²SCAN_eV": -0.44}], "in_r²SCAN": {"bader_charge_without_and_with_the_hole_e": [2.41, 2.71], "species'_gain_of_bader_electrons_with_the_hole": 0.23, "correction_for_the_hole's_images_already_included_eV": 2.18}}, {"line": "O 1s", "atom": "O2", "which_is": "O in C4H10AlO3, bonded to O and Al", "atoms_like_it_with_itself": 1, "bond_lengths_ang": {"O": [1.45], "Al": [1.78]}, "hydrogen_bonds": ["accepted from O, 1.62 Å from the H"], "height_over_the_clean_face's_outermost_heavy_atom_ang": 1.1, "binding_energy_eV": {"r²SCAN": 537.61, "HSE06": 537.72, "PBEsol": 537.63}, "shifts": [{"from": "the substrate's own line", "eV": {"r²SCAN": -0.36, "HSE06": -0.24, "PBEsol": -0.31}, "initial-state_part_in_r²SCAN_eV": 0.29, "final-state_part_in_r²SCAN_eV": -0.65}, {"from": "free O3's O bonded to O", "eV": {"r²SCAN": -4.14, "HSE06": -4.04, "PBEsol": -4.14}, "initial-state_part_in_r²SCAN_eV": -2.3, "final-state_part_in_r²SCAN_eV": -1.84}], "in_r²SCAN": {"bader_charge_without_and_with_the_hole_e": [-0.8, -0.46], "species'_gain_of_bader_electrons_with_the_hole": 0.13, "correction_for_the_hole's_images_already_included_eV": 2.2}}, {"line": "C 1s", "atom": "C3", "which_is": "C in C4H10AlO3, bonded to 2 H, O and C", "atoms_like_it_with_itself": 1, "bond_lengths_ang": {"H": [1.09, 1.09], "O": [1.43], "C": [1.51]}, "height_over_the_clean_face's_outermost_heavy_atom_ang": 1.1, "binding_energy_eV": {"r²SCAN": 291.37, "HSE06": 291.44, "PBEsol": 291.32}, "shifts": [{"from": "free AlEt3's C bonded to 2 H, C and Al", "eV": {"r²SCAN": 2.01, "HSE06": 2.04, "PBEsol": 1.84}, "initial-state_part_in_r²SCAN_eV": 2.31, "final-state_part_in_r²SCAN_eV": -0.3}], "in_r²SCAN": {"bader_charge_without_and_with_the_hole_e": [0.45, -0.63], "species'_gain_of_bader_electrons_with_the_hole": 0.07, "correction_for_the_hole's_images_already_included_eV": 2.19}}, {"line": "O 1s", "atom": "O4", "which_is": "O in C4H10AlO3, bonded to O and C", "atoms_like_it_with_itself": 1, "bond_lengths_ang": {"O": [1.43], "C": [1.43]}, "height_over_the_clean_face's_outermost_heavy_atom_ang": 1.8, "binding_energy_eV": {"r²SCAN": 538.75, "HSE06": 538.84, "PBEsol": 538.78}, "shifts": [{"from": "the substrate's own line", "eV": {"r²SCAN": 0.77, "HSE06": 0.89, "PBEsol": 0.84}, "initial-state_part_in_r²SCAN_eV": 1.17, "final-state_part_in_r²SCAN_eV": -0.4}, {"from": "free O3's O bonded to O", "eV": {"r²SCAN": -3.0, "HSE06": -2.91, "PBEsol": -2.99}, "initial-state_part_in_r²SCAN_eV": -1.42, "final-state_part_in_r²SCAN_eV": -1.58}], "in_r²SCAN": {"bader_charge_without_and_with_the_hole_e": [-0.56, -0.31], "species'_gain_of_bader_electrons_with_the_hole": 0.1, "correction_for_the_hole's_images_already_included_eV": 2.22}}, {"line": "O 1s", "atom": "O5", "which_is": "O in C4H10AlO3, bonded to 2 O", "atoms_like_it_with_itself": 1, "bond_lengths_ang": {"O": [1.43, 1.45]}, "height_over_the_clean_face's_outermost_heavy_atom_ang": 2.3, "doubt": "Its energy was slow to settle, probably as electrons drifted into a level that the hole pulls down. So every functional's value may include some or all of that transfer, and a measured line may be split, or lie higher. ", "binding_energy_eV": {"r²SCAN": 539.93, "HSE06": 540.06, "PBEsol": 539.95}, "shifts": [{"from": "the substrate's own line", "eV": {"r²SCAN": 1.96, "HSE06": 2.11, "PBEsol": 2.01}, "initial-state_part_in_r²SCAN_eV": 2.41, "final-state_part_in_r²SCAN_eV": -0.45}, {"from": "free O3's O bonded to 2 O", "eV": {"r²SCAN": -7.37, "HSE06": -7.46, "PBEsol": -7.3}, "initial-state_part_in_r²SCAN_eV": -5.18, "final-state_part_in_r²SCAN_eV": -2.19}], "in_r²SCAN": {"bader_charge_without_and_with_the_hole_e": [-0.07, 0.02], "species'_gain_of_bader_electrons_with_the_hole": 0.15, "correction_for_the_hole's_images_already_included_eV": 2.21}}, {"line": "C 1s", "atom": "C6", "which_is": "C in C4H10AlO3, bonded to 2 H, C and Al", "atoms_like_it_with_itself": 1, "bond_lengths_ang": {"H": [1.1, 1.1], "C": [1.54], "Al": [1.94]}, "height_over_the_clean_face's_outermost_heavy_atom_ang": 2.3, "binding_energy_eV": {"r²SCAN": 288.94, "HSE06": 289.01, "PBEsol": 289.07}, "shifts": [{"from": "free AlEt3's C bonded to 2 H, C and Al", "eV": {"r²SCAN": -0.42, "HSE06": -0.39, "PBEsol": -0.41}, "initial-state_part_in_r²SCAN_eV": 0.0, "final-state_part_in_r²SCAN_eV": -0.42}], "in_r²SCAN": {"bader_charge_without_and_with_the_hole_e": [-0.68, -1.32], "species'_gain_of_bader_electrons_with_the_hole": 0.09, "correction_for_the_hole's_images_already_included_eV": 2.29}}, {"line": "C 1s", "atom": "C7", "which_is": "C in C4H10AlO3, bonded to 3 H and C", "atoms_like_it_with_itself": 2, "bond_lengths_ang": {"H": [1.09, 1.09, 1.1], "C": [1.54]}, "height_over_the_clean_face's_outermost_heavy_atom_ang": 2.9, "binding_energy_eV": {"r²SCAN": 289.9, "HSE06": 289.93, "PBEsol": 289.92}, "shifts": [{"from": "free AlEt3's C bonded to 3 H and C", "eV": {"r²SCAN": -0.45, "HSE06": -0.42, "PBEsol": -0.45}, "initial-state_part_in_r²SCAN_eV": 0.08, "final-state_part_in_r²SCAN_eV": -0.53}], "in_r²SCAN": {"bader_charge_without_and_with_the_hole_e": [0.07, -1.05], "species'_gain_of_bader_electrons_with_the_hole": 0.07, "range_of_the_like_atoms'_initial-state_shifts_from_this_one_eV": [0.0, 0.1], "correction_for_the_hole's_images_already_included_eV": 2.34}}, {"line": "O 1s", "atom": "O8", "which_is": "surface O bonded to H and Si, and to Al of the species", "atoms_like_it_with_itself": 1, "bond_lengths_ang": {"H": [0.97], "Si": [1.69], "species Al": [1.96]}, "height_over_the_clean_face's_outermost_heavy_atom_ang": -0.1, "binding_energy_eV": {"r²SCAN": 539.93, "HSE06": 539.92, "PBEsol": 539.79}, "shifts": [{"from": "the substrate's own line", "eV": {"r²SCAN": 1.95, "HSE06": 1.97, "PBEsol": 1.85}, "initial-state_part_in_r²SCAN_eV": 1.67, "final-state_part_in_r²SCAN_eV": 0.28}], "in_r²SCAN": {"bader_charge_without_and_with_the_hole_e": [-1.52, -0.95], "correction_for_the_hole's_images_already_included_eV": 2.08}}, {"line": "O 1s", "atom": "O9", "which_is": "surface O bonded to Si, and to Al of the species", "atoms_like_it_with_itself": 1, "bond_lengths_ang": {"Si": [1.59], "species Al": [1.73]}, "height_over_the_clean_face's_outermost_heavy_atom_ang": -0.3, "binding_energy_eV": {"r²SCAN": 536.71, "HSE06": 536.67, "PBEsol": 536.72}, "shifts": [{"from": "the substrate's own line", "eV": {"r²SCAN": -1.26, "HSE06": -1.28, "PBEsol": -1.22}, "initial-state_part_in_r²SCAN_eV": -1.12, "final-state_part_in_r²SCAN_eV": -0.14}], "in_r²SCAN": {"bader_charge_without_and_with_the_hole_e": [-1.62, -0.89], "correction_for_the_hole's_images_already_included_eV": 2.05}}], "agreement_of_the_functionals": {"shifts_whose_sign_they_agree_on": 12, "shifts_whose_sign_they_disagree_on": 0, "their_mean_span": "0.11 eV, or 6% of the shifts' mean size"}, "clean_face's_top_atoms'_binding_energies_in_r²SCAN_eV": ["O bonded to H and Si, 0.3 Å deep: 538.52", "O bonded to 2 Si, 1.3 Å deep: 538.13", "O bonded to 2 Si, 1.9 Å deep: 538.04", "O bonded to 2 Si, 2.9 Å deep: 537.98"], "structure": {"about": "In Å, with z along the outward normal. The atoms with lines are numbered, and the rest of the species and the slab's nearest atoms follow.", "cell_ang": [[12.857, 0.0, 0.0], [-2.052, 12.692, 0.0], [0.0, 0.0, 22.0]], "atoms": ["Al1 0.00 0.00 0.00", "O2 -0.22 1.74 0.28", "C3 1.92 3.67 0.23", "O4 1.90 2.43 0.96", "O5 0.58 2.17 1.41", "C6 0.35 -1.26 1.43", "C7 1.75 -1.20 2.05", "O8 1.71 -0.04 -0.95", "O9 -1.24 -0.30 -1.16", "C 1.46 4.86 1.03", "H 2.03 4.95 1.96", "H 1.60 5.76 0.44", "H 0.40 4.77 1.28", "H 1.34 3.55 -0.69", "H 2.98 3.75 -0.05", "H 1.86 -1.89 2.90", "H 2.53 -1.48 1.33", "H 2.00 -0.20 2.41", "H -0.40 -1.09 2.22", "H 0.14 -2.27 1.07", "H 2.16 -0.89 -0.80", "Si -1.62 -0.86 -2.60", "H -1.30 2.78 -0.32", "Si 2.14 0.79 -2.36", "O 0.83 1.65 -2.66", "O -1.97 3.35 -0.80", "O 2.37 -0.36 -3.46", "O -0.81 -2.24 -2.87", "O -1.18 0.24 -3.73", "O -0.32 5.00 -2.16", "O -3.18 -1.25 -2.83", "O 3.43 1.72 -2.18", "O 2.21 5.13 -2.83", "O 4.02 6.14 -1.15", "H 3.18 -3.37 -0.82", "O 2.30 -3.27 -1.21", "O 4.56 4.10 -2.75", "H 4.94 6.13 -0.84", "Si 3.76 5.49 -2.62", "Si 0.74 5.75 -3.11", "Si -0.39 1.64 -3.75", "Si -1.60 4.00 -2.22"]}, "run_times": ["the ground state of a slab in VASP, in PBEsol and then r²SCAN and then HSE06, with its answer to a field (129 atoms): 1,693 s on 16 vCPUs (AMD EPYC).", "a core hole of a slab in VASP, in PBEsol and then r²SCAN and then HSE06, 9 runs (129 atoms): 620 to 1,220 s each on 16 vCPUs (AMD EPYC, Intel Xeon)."]}